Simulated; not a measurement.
{"formula": "Ge14Si15P3", "space_group": "P1", "property": "relaxed structure and formation energy", "method": {"name": "r²SCAN", "program": "dft", "known_error": "On alloys and other crystals with few anions or none in our tests, it missed measured formation enthalpies by 0.05 eV per atom and volumes by 1.5% on average. Its competing phases and elements may have used any of our builds. Put on one zero, their energies agreed within 0.13 meV per atom in nine of ten, but about one magnetic run in fifty ended in another state."}, "notes": ["A learned potential took the relaxation's first steps, and DFT finished it. No distortion of lower symmetry was looked for, except any that an order of spins or orbitals brings, so the crystal may be unstable against one.", "The hull is built from a list of measured and predicted phases of these elements, in the same method. Most of those were relaxed by a learned potential and then loosely by DFT, which in a few left the potential's cell as it was.", "The states at the Fermi level are averaged over about 0.1 eV.", "A label such as Ge1 counts that element's sites, in the structure's order.", "Our list of phases has no other structure of this formula, so none was compared."], "structure": {"cell": {"a": 5.564, "b": 7.762, "c": 15.56, "alpha": 88.6, "beta": 88.38, "gamma": 88.39}, "sites": [["Ge", "1a", 0, 0, 0], ["Ge", "1a", 0.0008, 0.4848, 0.501], ["Ge", "1a", 0.0322, 0.5175, 0.7543], ["Ge", "1a", 0.2482, 0.0357, 0.6132], ["Ge", "1a", 0.2343, 0.5042, 0.1274], ["Ge", "1a", 0.2788, 0.5074, 0.623], ["Ge", "1a", 0.5009, 0.2579, 0.8785], ["Ge", "1a", 0.4981, 0.2467, 0.1296], ["Ge", "1a", 0.5109, 0.7714, 0.6213], ["Ge", "1a", 0.7283, 0.7514, 0.2515], ["Ge", "1a", 0.7799, 0.2699, 0.7541], ["Ge", "1a", 0.766, 0.7713, 0.7485], ["Ge", "1a", 0.9872, 0.5065, 0.0007], ["Ge", "1a", 0.9767, 0.4866, 0.2556], ["Si", "1a", -0.0071, -0.0085, 0.2525], ["Si", "1a", 0.0227, 0.0141, 0.7491], ["Si", "1a", 0.2289, -0.0109, 0.3758], ["Si", "1a", 0.257, 0.0075, 0.8728], ["Si", "1a", 0.264, 0.5187, 0.8796], ["Si", "1a", 0.2443, 0.4854, 0.3738], ["Si", "1a", 0.4714, 0.7352, 0.3774], ["Si", "1a", 0.4851, 0.7522, 0.1265], ["Si", "1a", 0.5096, 0.7619, 0.8762], ["Si", "1a", 0.483, 0.2315, 0.3817], ["Si", "1a", 0.735, 0.7603, 0.0019], ["Si", "1a", 0.7434, 0.2369, 0.5004], ["Si", "1a", 0.7495, 0.2533, 0.002], ["Si", "1a", 0.7359, 0.2346, 0.2565], ["Si", "1a", 0.7372, 0.7399, 0.4912], ["P", "1a", 0.2387, -0.0032, 0.1291], ["P", "1a", 0.5393, 0.2552, 0.6314], ["P", "1a", 0.9618, -0.0218, 0.4903]], "relaxed_in": "r²SCAN", "before_relaxation": {"source": "a calculated one from the Open Quantum Materials Database", "space_group": "P1", "cell": {"a": 5.551, "b": 7.846, "c": 15.812, "alpha": 89.63, "beta": 89.16, "gamma": 89.5}, "sites": [["Ge", "1a", 0, 0, 0], ["Ge", "1a", 0.0005, 0.5001, 0.4965], ["Ge", "1a", 0.0136, 0.5042, 0.7529], ["Ge", "1a", 0.2419, 0.0097, 0.6228], ["Ge", "1a", 0.2447, 0.5087, 0.126], ["Ge", "1a", 0.263, 0.5032, 0.6221], ["Ge", "1a", 0.4917, 0.2526, 0.8786], ["Ge", "1a", 0.5074, 0.2507, 0.1284], ["Ge", "1a", 0.5185, 0.7593, 0.6213], ["Ge", "1a", 0.7417, 0.7622, 0.2513], ["Ge", "1a", 0.7535, 0.2528, 0.7504], ["Ge", "1a", 0.7537, 0.7595, 0.7526], ["Ge", "1a", 0.986, 0.5068, 0.0002], ["Ge", "1a", 0.9943, 0.4999, 0.255], ["Si", "1a", 0.0068, 0.0048, 0.2529], ["Si", "1a", 0.0072, 0.0046, 0.7539], ["Si", "1a", 0.2447, 0.0047, 0.3747], ["Si", "1a", 0.2488, 0.0006, 0.8741], ["Si", "1a", 0.252, 0.5098, 0.8779], ["Si", "1a", 0.2628, 0.5017, 0.3744], ["Si", "1a", 0.4906, 0.7562, 0.3779], ["Si", "1a", 0.4942, 0.7603, 0.1263], ["Si", "1a", 0.4959, 0.7556, 0.8777], ["Si", "1a", 0.4971, 0.2478, 0.3767], ["Si", "1a", 0.7326, 0.7589, 0.0012], ["Si", "1a", 0.7457, 0.2491, 0.4967], ["Si", "1a", 0.7493, 0.2507, 0.0002], ["Si", "1a", 0.7515, 0.2457, 0.2548], ["Si", "1a", 0.755, 0.7588, 0.4931], ["P", "1a", 0.2457, 0.001, 0.1297], ["P", "1a", 0.5184, 0.2498, 0.6216], ["P", "1a", 0.9867, 0.0033, 0.4925]]}}, "values": {"formation_energy_eV_per_atom": 0.06, "energy_above_hull_meV_per_atom": 94, "cohesive_energy_eV_per_atom": 4.14, "band_gap_eV": 0.0, "states_at_fermi_level_per_eV_per_atom": 0.18, "unenhanced_sommerfeld_coefficient_mJ_per_K2_per_mol_of_atoms": 0.42, "density_g_per_cm3": 3.79, "volume_Å3_per_atom": 20.98, "magnetic_order": "none", "dimensions_of_bonding": 3, "is_polar": true, "nearest_neighbours_Å": {"Si–P": 2.26, "Si–Si": 2.34, "Ge–P": 2.37, "Ge–Si": 2.37}, "neighbours": {"Ge1": "3 Si (1 at 2.38 and 2 at 2.41 Å) and 1 P at 2.44 Å [GeSi₃P tetrahedron]", "Ge2, Ge7, Ge10 and Ge13": "3 Si at 2.37 to 2.44 Å and 1 Ge at 2.43 to 2.50 Å", "Ge3, Ge5 and Ge9": "1 Si at 2.37 to 2.41 Å and 3 Ge at 2.41 to 2.49 Å", "Ge4": "2 P at 2.41 and 2.58 Å, 1 Si at 2.43 Å and 1 Ge at 2.49 Å", "Ge6": "1 P at 2.41 Å and 3 Ge (1 at 2.43, 1 at 2.45 and 1 at 2.50 Å)", "Ge8": "2 Si at 2.40 and 2.41 Å, 1 Ge at 2.45 Å and 1 P at 2.45 Å", "Ge11": "1 P at 2.37 Å, 1 Si at 2.37 Å and 2 Ge at 2.41 and 2.45 Å", "Ge12 and Ge14": "2 Si at 2.40 to 2.41 Å and 2 Ge at 2.43 to 2.47 Å", "Si1": "1 P at 2.33 Å, 2 Si at 2.34 and 2.35 Å and 1 Ge at 2.41 Å", "Si2 and Si5": "1 Si at 2.35 to 2.36 Å and 3 Ge at 2.37 to 2.43 Å", "Si3": "1 P at 2.29 Å and 3 Si (1 at 2.35, 1 at 2.36 and 1 at 2.39 Å)", "Si4, Si6, Si11 and Si14": "2 Si at 2.34 to 2.37 Å and 2 Ge at 2.37 to 2.41 Å", "Si7 and Si9": "3 Si at 2.34 to 2.36 Å and 1 Ge at 2.40 to 2.41 Å", "Si8 and Si15": "1 P at 2.26 to 2.31 Å, 1 Si at 2.34 to 2.35 Å and 2 Ge at 2.37 to 2.44 Å", "Si10": "4 Si at 2.35 to 2.39 Å [tetrahedron, angles 106 to 117°]", "Si12": "2 P at 2.31 and 2.32 Å, 1 Si at 2.38 Å and 1 Ge at 2.43 Å", "Si13": "4 Ge (1 at 2.38 and 3 at 2.40 Å) [tetrahedron]", "P1": "2 Si at 2.31 and 2.33 Å and 2 Ge at 2.44 and 2.45 Å [PSi₂Ge₂ tetrahedron]", "P2": "1 Si at 2.31 Å and 3 Ge (1 at 2.37 and 2 at 2.41 Å) [PSiGe₃ tetrahedron, angles 99 to 123°]", "P3": "3 Si (1 at 2.26, 1 at 2.29 and 1 at 2.32 Å) and 1 Ge at 2.58 Å [PSi₃Ge tetrahedron, angles 96 to 121°]"}, "lowest_mixture_of_other_formulas": [{"formula": "Ge", "share_of_atoms": 0.438}, {"formula": "Si", "share_of_atoms": 0.375}, {"formula": "SiP", "space_group": "Cmc2_1", "share_of_atoms": 0.188, "formation_energy_eV_per_atom": -0.182, "structure_is_from": "the Materials Project"}], "energy_above_that_mixture_meV_per_atom": 94}, "notes_on_the_results": {"notes": ["The formation energy is relative to diamond Ge, diamond Si and black P (measured enthalpies usually start from red P or else from white P, which lies higher).", "No moments survive from a start with parallel spins."]}, "run_times": {"relaxation_and_ground_state": ["The learned potential PET-MAD, first guess at the structure, which DFT may not use (32 atoms): 17 s on 4 vCPUs (AMD EPYC).", "r²SCAN single point, 4 runs (32 atoms): from 19 s (12 k-points, spin-polarised) to 77 s (140 k-points) on 16 vCPUs (AMD EPYC), summing to 2.7 min.", "r²SCAN relaxation (32 atoms, 60 k-points, 10 steps): 1.9 min on 16 vCPUs (AMD EPYC).", "r²SCAN single point with band energies (32 atoms, 72 k-points, bands at 211 k-points): 3.1 min on 16 vCPUs (AMD EPYC).", "Together these used 2.1 vCPU-hours."]}}